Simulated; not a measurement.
{"step": "Ir(CH2CHCHCH2)(Cp)* → Ir(CH2CHCHCH2)* + (Cp)*", "covered_by": "(Cp)*, 3 in the cell, or 1.6 a nm²", "abbreviations": {"Cp": "cyclopentadienyl, C5H5"}, "face": "Ir(211)", "about": "Part of a network of reactions for the thermal atomic layer deposition of Ir on itself. The slab was cut from the crystal at rev-vdW-DF2's lattice (a = 3.859 Å), and is 8.5 Å thick, with its lowest 50% of atoms held. It has (111) terraces three atoms wide, between (100) steps. In rev-vdW-DF2's tests of this slab with Cl, CO and an adatom, a finer k-mesh than the energies' moved an energy of adsorption by up to 0.008 eV (0.4%), a wider cell (where the site was the same) by 0.009 eV (0.5%), and more held layers by 0.02 eV (1.2%), where the percentages are of those energies' mean size.", "method": "Plane-wave PAW DFT in our DFT code. rev-vdW-DF2 made the structures and vibrations, from starts that learned potentials proposed, and r²SCAN+rVV10, optB88-vdW and RPBE are single points on those structures. optB88-vdW is close kin to rev-vdW-DF2, so their agreement shows little. RPBE has no dispersion, so it binds large fragments too weakly, to the slab and to each other. A star marks what is adsorbed. Energies are electronic, with no zero-point energy unless they say so. PET-MAD ran with D3 dispersion. The slab is Ir120, with its lowest 60 atoms held, in a cell of 1.82 nm² by 25 Å, with a dipole correction. Its k-mesh is 2×2 shifted for structures and 2×2 shifted for energies, which are extrapolated from a Gaussian smearing of 0.2 eV. Each energy had a search for lower electronic states. rev-vdW-DF2's also tested for a magnet, and the other methods have spin only where it found one. In a bond or a structure the slab's atoms are marked (s) and the layer's (l), and z is from the slab's highest atom under the layer alone. Atoms count as bonded within 1.22 times the sum of their covalent radii plus 0.1 Å, and hollows of different stacking aren't told apart. Wavenumbers are with the slab held still, so by the reduced mass the stretch of a bond to one of its atoms is too low, by up to about half where that atom is much the lighter. The layer is held still too, so the stretch of a heavy atom's bond to one of its light atoms can be several times too low. The layer's copies are spectators, and whatever the equation names is added to them. Every structure has that same count, which stay whole on the slab but are arranged anew, and its energy is taken against the layer alone, as its own search arranged it, which needn't be the lowest way. What is added can squeeze the spectators into the rest of a small cell, which can cost more than on a wide face at this coverage. Only a metal atom that is added, bare or in a complex, may bond to spectators, and not if one of its ligands is their like. Any other bond to one counts as another species, and so as another step. Whether such a layer would form, or last at a process's temperature, isn't tested here. Each reactant and product is at its lowest found, in a cell of its own with the whole layer. But Ir(CH2CHCHCH2)(Cp)* was sought by landing the free molecule, so a lower form may lie behind a barrier. A path may pass through such a form, and the values still count from the given one.", "the_layer_alone_in_rev-vdW-DF2": {"copies_by_their_bonds": {"C to 1 Ir (×5)": 3}}, "search": "The learned potential PET-MAD began 32 scans, tried tops in 96 further arrangements of the spectators, and refined the lowest. A further search put DFT's top on the clean face among the spectators. DFT tried only the lowest few paths, and a lower one may exist. Moves between sites, of the spectators too, are taken to be faster than the step.", "known_errors": ["Against 15 barriers of small molecules on Ru, Rh, Ir and NiAl, derived from measurements (three are those of functionals that match molecular beams, one of them RPBE), the mean absolute error was 0.41 eV (46% of the mean size) in rev-vdW-DF2, 0.50 (55%) in r²SCAN+rVV10, 0.35 (39%) in optB88-vdW and 0.16 (18%) in RPBE. On average rev-vdW-DF2 put the 7 from the gas 0.56 eV (77%) too low, the 5 splittings on the surface 0.29 eV (31%) too low and the 3 recombinations 0.28 eV (22%) too high. In rev-vdW-DF2, 29 differences between them of over 0.2 eV (0.87 on average) were 58% off, and 86% had the right sign. So rev-vdW-DF2 missed our pass mark (0.2 eV and 25%, with differences under 50% off and 85% right in sign). RPBE met it. Trends between faces are barely tested. No measured case had a halogen, a precursor or a large ligand, or was on Mo or a silicide.", "In all 26 whole reactions that were checked against tabulated enthalpies (of metal halides, carbonyls and RuO₄), all four methods put the way from the gaseous precursor to the film too far uphill, by a mean 1.6 to 1.9 eV a molecule (47% to 57% of the mean size). Their spread doesn't show this error, and how it's shared among the steps is unknown.", "That check is of clean faces. Among spectators only two values were checked, water's binding among O on Ru and CO's barrier to burning among O on Rh (with 0.44 of a layer, against the measured 0.5), and the mean absolute error was 0.18 eV (20% of the mean size) in rev-vdW-DF2, 0.33 (37%) in r²SCAN+rVV10, 0.18 (21%) in optB88-vdW and 0.27 (30%) in RPBE. These are too few for a pass.", "A lower arrangement may exist. A fragment that is no step's reactant has seldom had such a start.", "Of 161 random states and tops on covered faces, a search twice as long from another seed found one lower by over 0.1 eV for 29 (18%), by 1.12 eV at most, and only a higher one for 25. It found one for 1 of the 2 that had none.", "In 14 random cases with no spin in the narrower cells, VASP's r²SCAN+rVV10 gave the saddles' heights over their two ends within 0.008 eV of this program's on average (1.0% of their mean size), and 0.04 eV at worst."], "outcome": "The top is a saddle that was converged on DFT's forces, with a negative curvature along its mode. DFT relaxations from its two sides gave the structures before and after it. Those could stop at 0.05 eV/Å, so either may be a shelf and no true minimum. It's the highest point of a path of several stages, not all of which DFT followed. The reactants are still whole on both sides of this saddle, so it only changes how they're bound. ", "top_above_the_reactants_eV": {"covered": {"rev-vdW-DF2": 1.55, "r²SCAN+rVV10": 1.57, "optB88-vdW": 1.68, "RPBE": 2.55, "range": "1.00 eV, 54% of their mean size (0.13 eV without RPBE)"}, "clean": {"rev-vdW-DF2": 0.04, "r²SCAN+rVV10": 0.05, "optB88-vdW": 0.02, "RPBE": 0.05}}, "top_above_the_free_molecule_eV": {"covered": {"rev-vdW-DF2": -2.26, "r²SCAN+rVV10": -2.74, "optB88-vdW": -2.17, "RPBE": 1.07, "range": "3.81 eV, 185% of their mean size (0.57 eV without RPBE)", "signs": "differ, but only by RPBE's"}, "clean": {"rev-vdW-DF2": -4.42, "r²SCAN+rVV10": -5.06, "optB88-vdW": -4.27, "RPBE": -1.79}}, "rise_of_the_top_from_the_clean_face_eV": {"rev-vdW-DF2": 2.16, "r²SCAN+rVV10": 2.32, "optB88-vdW": 2.1, "RPBE": 2.86, "range": "0.76 eV, 32% of their mean size (0.22 eV without RPBE)", "signs": "agree"}, "entrance": "PET-MAD pressed the molecule through the layer onto the slab and lifted it off in several ways, and DFT relaxed only the highest point of the lowest one or two, with the height of its centre held and springs that keep its bonds from stretching far, which can raise it. A point whose layer then moved by over 0.8 Å is passed over, so the easiest way in may be lower. It lay 4.6 Å from the slab, and at -0.26 eV against the free molecule in rev-vdW-DF2. So no clear barrier over the gas was seen, but the potential may hide one further in. The layer moved by up to 0.8 Å in that relaxation, so a point further in may lie higher.", "rates": {"about": "By transition-state theory, at kT/h over the highest in free energy of the top and the two sides, with no tunnelling, diffusion or count of equivalent paths. Where two fragments meet, a constant is per site, and is to be multiplied by both coverages. The adsorbate's atoms vibrate harmonically on a rigid slab, with imaginary modes and those under 50 cm⁻¹ raised to that, which understates the entropy of what is loosely bound. They leave out the layer's own vibrations and the entropy of its arrangements. The products apart have no energy here, so no rise to them is counted.", "°C": [200, 300, 400], "forward": {"rev-vdW-DF2_zero_point_change_to_the_top_eV": -0.12, "rev-vdW-DF2_prefactor_over_the_top_at_300_°C_per_s": "7.8e+11", "log10_rate_constant_per_s": {"rev-vdW-DF2": [-3.4, -0.7, 1.2], "r²SCAN+rVV10": [-3.5, -0.8, 1.1], "optB88-vdW": [-4.8, -1.9, 0.2], "RPBE": [-14.0, -9.5, -6.3], "range": [10.6, 8.8, 7.5], "range_without_RPBE": [1.4, 1.2, 1.0]}}, "from_the_gas": {"about": "Of an ideal gas that is trapped at every collision, and then either leaves or takes this step, on 15 sites a nm². It assumes a free way to where the path begins, which may be a ready hole in the layer, so the real chance may be orders of magnitude lower.", "collisions_per_site_and_s_at_10_Pa": [4600.0, 4200.0, 3800.0], "log10_chance_per_collision_if_the_way_in_is_free": {"rev-vdW-DF2": [0.0, 0.0, 0.0], "r²SCAN+rVV10": [0.0, 0.0, 0.0], "optB88-vdW": [0.0, 0.0, 0.0], "RPBE": [-17.0, -15.0, -13.6], "range": [17.0, 15.0, 13.6], "range_without_RPBE": [0.0, 0.0, 0.0]}}}, "in_rev-vdW-DF2": {"apart": {"Ir(CH2CHCHCH2)(Cp)*": "Ir to 3 Ir; C to 1 Ir (×3)"}, "along_the_path": {"before": {"eV_against_the_top_on_the_structures_mesh": -0.01, "parting_Ir1–C12_Å": 2.11, "bonded": "Ir to 3 Ir; C to 1 Ir (×4)"}, "top": {"eV_against_the_top_on_the_structures_mesh": 0.0, "parting_Ir1–C12_Å": 2.12, "bonded": "Ir to 3 Ir; C to 1 Ir (×4)"}, "after": {"eV_against_the_top_on_the_structures_mesh": -0.28, "parting_Ir1–C12_Å": 2.21, "bonded": "Ir to 4 Ir; C to 1 Ir (×4)"}}, "at_the_top": {"bonds_to_the_slab_Å": {"Ir1–Ir(s)": [2.63, 2.75, 2.76], "C2–Ir(s)": [2.1], "C9–Ir(s)": [2.09], "C16–Ir(s)": [2.14], "C18–Ir(s)": [2.1]}, "own_bonds_Å": {"Ir1–C5": 2.25, "C2–C5": 1.5, "Ir1–C7": 2.23, "C5–C7": 1.42, "C7–C9": 1.49, "Ir1–C12": 2.12, "C12–C14": 1.43, "C14–C16": 1.49, "C16–C18": 1.52, "Ir1–C20": 2.2, "C12–C20": 1.45, "C18–C20": 1.5}, "bader_charge_e": -0.36, "bader_charges_e": {"Ir1": 0.29, "C2": -0.14, "C5": -0.07, "C7": -0.07, "C9": -0.12, "C12": -0.1, "C14": -0.06, "C16": -0.11, "C18": -0.11, "C20": -0.06}, "work_function_eV": {"the_layer_alone": 4.24, "with_it": 3.91}, "wavenumbers_cm-1": "70i 51 78 104 123 137 175 192 203 253 286 334 359 409 437 483 505 521 557 586 622 704 734 754 786 790 808 859 867 875 890 904 924 929 987 1001 1022 1026 1053 1068 1089 1133 1148 1194 1200 1252 1317 1324 1333 1344 1379 1419 2770 2843 2875 2915 2947 2954 2976 3023 3070 3083 3102", "to_the_nearest_spectators_Å": ["H10–H(l) 2.02", "H17–H(l) 2.16", "H4–H(l) 2.54"], "structure_Å": "Ir1 0.00 0.00 1.10; C2 -1.19 -3.13 1.57; H3 -1.89 -3.59 2.31; H4 -0.34 -3.81 1.45; C5 -0.72 -1.84 2.17; H6 0.09 -2.02 2.89; C7 -1.59 -0.75 2.47; H8 -1.43 -0.23 3.42; C9 -3.01 -0.71 2.02; H10 -3.56 -1.61 2.36; H11 -3.52 0.18 2.40; C12 0.71 0.85 2.91; H13 0.08 0.70 3.79; C14 0.89 2.08 2.21; H15 0.17 2.90 2.25; C16 2.31 2.25 1.81; H17 2.83 2.97 2.47; C18 2.87 0.84 1.88; H19 3.81 0.73 2.46; C20 1.76 -0.02 2.42; H21 1.98 -1.00 2.84; Ir(s) -0.87 -0.35 -1.48; Ir(s) 1.02 1.42 -0.86; Ir(s) 1.55 -1.25 -0.81; Ir(s) -2.46 -3.40 -0.09; Ir(s) -3.08 -0.74 -0.07; Ir(s) 2.85 3.14 -0.06; Ir(s) 3.46 0.54 -0.11; H(l) -5.29 -2.51 1.83; H(l) 1.51 4.67 2.31; H(l) -1.05 -5.99 2.54"}}, "notes": ["On the clean face, the reactants are still whole on both sides of the saddle, so it only changes how they're bound.", "The two faces' tops are bound in unlike ways, so their difference includes a change of path."], "run_times": ["a search for a fragment's layers with the learned potential PET-MAD (220 atoms): 7,544 s on 16 vCPUs (AMD EPYC).", "anneals by molecular dynamics, and relaxations with a learned potential, and not DFT (150 atoms): 92 s on one shared H100.", "relaxations with a learned potential, and not DFT (150 atoms): 2 s on one shared H100.", "rev-vdW-DF2 relaxation of a slab in our DFT code, 4 runs (150 atoms): 554 to 1,380 s each on 16 vCPUs (AMD EPYC).", "rev-vdW-DF2 single point on a slab in our DFT code, with a search for lower electronic states, 4 runs (150 to 171 atoms): 77 to 819 s each on 16 vCPUs (AMD EPYC, Intel Xeon).", "a search for a fragment's poses with the learned potential PET-MAD (141 atoms): 1,799 s on 16 vCPUs (AMD EPYC).", "a search for a step's saddles with the learned potential PET-MAD, 4 runs (141 to 171 atoms): 2,361 to 13,731 s each on 16 vCPUs (AMD EPYC, Intel Xeon).", "a search for a fragment's poses among spectators with the learned potential PET-MAD (171 atoms): 3,075 s on 16 vCPUs (Intel Xeon).", "rev-vdW-DF2 search for a saddle and its ends in our DFT code, with the learned potential PET-MAD choosing the steps, 3 runs (171 atoms): 2,330 to 10,283 s each on 16 vCPUs (Intel Xeon).", "r²SCAN+rVV10 single point on a slab in our DFT code, with a search for lower electronic states, 2 runs (150 to 171 atoms): 275 to 484 s each on 16 vCPUs (AMD EPYC, Intel Xeon).", "optB88-vdW single point on a slab in our DFT code, with a search for lower electronic states, 2 runs (150 to 171 atoms): 204 to 316 s each on 16 vCPUs (Intel Xeon).", "RPBE single point on a slab in our DFT code, with a search for lower electronic states, 2 runs (150 to 171 atoms): 76 to 115 s each on 16 vCPUs (AMD EPYC, Intel Xeon).", "rev-vdW-DF2 force constants of an adsorbate by finite differences in our DFT code, 4 runs (171 atoms): 1,415 to 5,403 s each on 16 vCPUs (Intel Xeon)."]}